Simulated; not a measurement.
{"formula": "Ca3Pd2Pt", "space_group": "P4/mmm", "property": "relaxed structure and formation energy", "method": {"name": "r²SCAN", "program": "our DFT code", "known_error": "On alloys and other crystals with few anions or none in our tests, it missed measured formation enthalpies by 0.05 eV per atom and volumes by 1.5% on average. Its competing phases and elements may have used any of our builds. Put on one zero, their energies agreed within 0.13 meV per atom in nine of ten, but about one magnetic run in fifty ended in another state."}, "notes": ["A learned potential took the relaxation's first steps, and DFT finished it. No distortion of lower symmetry was looked for, except any that an order of spins or orbitals brings, so the crystal may be unstable against one.", "The values with spin–orbit coupling rest on a further run, with no atom moved. All the others leave it out. In our tests on six compounds, our DFT code and VASP differed by 0.01 eV per atom on average in the coupling's effect on the formation energy.", "The hull is built from a list of measured and predicted phases of these elements, in the same method. Most of those were relaxed by a learned potential and then loosely by DFT, which in a few left the potential's cell as it was.", "In our tests the cohesive energies of 22 transition metals missed by 0.4 eV per atom on average, and a compound carries its elements' errors in proportion.", "The states at the Fermi level are averaged over about 0.1 eV.", "A label such as Ca1 counts that element's sites, in the structure's order.", "The formation energy is relative to fcc Ca, fcc Pd (ferromagnetic in r²SCAN, unlike the real metal; the moments lower that metal by about 10 meV per Pd atom) and fcc Pt."], "structure": {"cell": {"a": 3.491, "c": 10.478}, "sites": [["Ca", "1a", 0, 0, 0], ["Ca", "2g", 0, 0, 0.3382], ["Pd", "2h", 0.5, 0.5, 0.1673], ["Pt", "1d", 0.5, 0.5, 0.5]], "relaxed_in": "r²SCAN", "before_relaxation": {"source": "a calculated one from the Alexandria database", "space_group": "P4/mmm", "cell": {"a": 3.561, "c": 10.293}, "sites": [["Ca", "1a", 0, 0, 0], ["Ca", "2g", 0, 0, 0.338], ["Pd", "2h", 0.5, 0.5, 0.1677], ["Pt", "1d", 0.5, 0.5, 0.5]]}}, "values": {"formation_energy_eV_per_atom": -0.755, "energy_above_hull_meV_per_atom": 26, "cohesive_energy_eV_per_atom": 4.11, "band_gap_eV": 0.0, "states_at_fermi_level_per_eV_per_atom": 0.27, "unenhanced_sommerfeld_coefficient_mJ_per_K2_per_mol_of_atoms": 0.64, "density_g_per_cm3": 6.87, "volume_Å3_per_atom": 21.28, "magnetic_order": "none", "formation_energy_with_spin_orbit_eV_per_atom": -0.728, "band_gap_with_spin_orbit_eV": 0.0, "states_at_fermi_level_with_spin_orbit_per_eV_per_atom": 0.29, "dimensions_of_bonding": 3, "is_polar": false, "nearest_neighbours_Å": {"Ca–Pt": 2.99, "Ca–Pd": 3.03}, "neighbours": {"Ca1": "8 Pd at 3.03 Å and 6 Ca (4 at 3.49 and 2 at 3.54 Å)", "Ca2": "4 Pt at 2.99 Å, 4 Pd at 3.05 Å and 6 Ca (1 at 3.39, 4 at 3.49 and 1 at 3.54 Å)", "Pd": "8 Ca (4 at 3.03 and 4 at 3.05 Å), 1 Pt at 3.49 Å and 5 Pd (4 at 3.49 and 1 at 3.51 Å)", "Pt": "8 Ca at 2.99 Å, 2 Pd at 3.49 Å and 4 Pt at 3.49 Å"}, "lowest_mixture_of_other_formulas": [{"formula": "Ca3Pt2", "space_group": "R-3", "share_of_atoms": 0.417, "formation_energy_eV_per_atom": -0.911, "structure_is_from": "the Materials Project"}, {"formula": "CaPd", "space_group": "Cmcm", "share_of_atoms": 0.333, "formation_energy_eV_per_atom": -0.67, "structure_is_by_analogy": true}, {"formula": "CaPd2", "space_group": "Fd-3m", "share_of_atoms": 0.25, "formation_energy_eV_per_atom": -0.716, "structure_is_from": "the Materials Project"}], "energy_above_that_mixture_meV_per_atom": 26}, "notes_on_the_results": {"notes": ["Another structure of this formula, one from Alexandria in space group Cmmm, lies 5 meV per atom below the crystal. That structure has a formation energy of −0.761 eV per atom and 21.2 Å³ per atom, and is listed with 12 atoms in its primitive cell. On its own mesh of k-points, that structure's gap is zero in r²SCAN.", "No lower state came from starting with parallel spins.", "Its electrons could fill whole bands, but these overlap the next by at least 0.96 eV."]}, "run_times": {"relaxation_and_ground_state": ["The learned potential PET-MAD, first guess at the structure, which DFT may not use (6 atoms): 8 s on 4 vCPUs (AMD EPYC).", "Our DFT code, r²SCAN single point, 5 runs (6 atoms): from 7 s (256 k-points, light settings) to 16 s (726 k-points) on 4 vCPUs (AMD EPYC), summing to 54 s.", "Our DFT code, r²SCAN relaxation (6 atoms, 288 k-points, 4 steps): 15 s on 4 vCPUs (AMD EPYC).", "Our DFT code, r²SCAN single point with band energies (6 atoms, 384 k-points, bands at 164 k-points): 13 s on 4 vCPUs (AMD EPYC).", "Our DFT code, r²SCAN single point with density of states (6 atoms, 144 k-points, 1,152-point k-mesh for the density of states): 17 s on 4 vCPUs (AMD EPYC).", "Our DFT code, r²SCAN+SOC single point with density of states (6 atoms, 144 k-points, 1,152-point k-mesh for the density of states): 15 s on 16 vCPUs (AMD EPYC).", "Together these used 11 vCPU-minutes."]}}